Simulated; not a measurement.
{"series": "HCHO*, on the clean faces of conductors", "what_changes": "the face", "about": "These values are gathered from the members' own records, and the series may have further members that aren't given here. A pair of members is compared in the methods that have both. The methods disagree on it if two put it in opposite orders, each by more than any stated margin, and it's otherwise too close to tell if one is within that margin. Signs are counted likewise. A percentage is null where the mean size is within the margin. Agreement between methods doesn't show that they're right.", "quantities": [{"quantity": "the energy of HCHO(g) → HCHO*, in eV", "methods_and_checks": ["Plane-wave PAW DFT. rev-vdW-DF2 made the structures and vibrations, from starts that learned potentials proposed, and r²SCAN+rVV10, optB88-vdW and RPBE are single points on those structures. optB88-vdW is close kin to rev-vdW-DF2, so their agreement shows little, and RPBE has no dispersion, so it binds large fragments too weakly. A star marks what is adsorbed. Each fragment is alone in its cell on a clean face, where a film that grows is crowded and rough. Energies are electronic, with no zero-point energy unless they say so. Against 9 binding energies of H, O and small molecules on Ru, Rh and Ir, derived from measurements, the mean absolute error was 0.33 eV (29% of the mean size) in rev-vdW-DF2, 0.49 (43%) in r²SCAN+rVV10, 0.33 (29%) in optB88-vdW and 0.29 (25%) in RPBE. In rev-vdW-DF2, all of them were too strong. RPBE's error is mostly that of NH₃ and two alkanes, which it binds too weakly or not at all. In rev-vdW-DF2, 7 differences between them of over 0.2 eV (0.61 on average) were 25% off, and 100% had the right sign. So rev-vdW-DF2 missed our pass mark (0.2 eV and 25%, with differences under 50% off and 85% right in sign). Trends between faces are barely tested. No measured case had a halogen, a precursor or a large ligand, or was on Mo or a compound."], "members": [{"member": "Al₃Sc(111)", "rev-vdW-DF2": -2.19, "r²SCAN+rVV10": -2.41, "optB88-vdW": -2.25, "RPBE": -1.43}, {"member": "Al₃Ta(110)", "rev-vdW-DF2": -1.63, "r²SCAN+rVV10": -1.74, "optB88-vdW": -1.66, "RPBE": -0.87}, {"member": "Al₃Ti(110)", "rev-vdW-DF2": -1.6, "r²SCAN+rVV10": -1.69, "optB88-vdW": -1.7, "RPBE": -0.82}, {"member": "C49-TiSi₂(021)", "note": "It moves an atom of the slab by 1.04 Å, so it doesn't simply lie on the face as that was cut.", "rev-vdW-DF2": -1.91, "r²SCAN+rVV10": -2.12, "optB88-vdW": -1.96, "RPBE": -1.13}, {"member": "C54-TiSi₂(111)", "rev-vdW-DF2": -1.54, "r²SCAN+rVV10": -1.73, "optB88-vdW": -1.53, "RPBE": -0.81}, {"member": "C54-TiSi₂(131)", "rev-vdW-DF2": -2.31, "r²SCAN+rVV10": -2.47, "optB88-vdW": -2.35, "RPBE": -1.66}, {"member": "Co(0001)", "rev-vdW-DF2": -1.11, "r²SCAN+rVV10": -1.34, "optB88-vdW": -1.03, "RPBE": -0.25}, {"member": "CoAl(110)", "rev-vdW-DF2": -1.74, "r²SCAN+rVV10": -2.1, "optB88-vdW": -1.63, "RPBE": -0.89}, {"member": "CoSi(100)", "rev-vdW-DF2": -1.47, "r²SCAN+rVV10": -1.71, "optB88-vdW": -1.45, "RPBE": -0.81}, {"member": "CoSi₂(110)", "rev-vdW-DF2": -1.95, "r²SCAN+rVV10": -2.18, "optB88-vdW": -2.02, "RPBE": -1.33}, {"member": "CoSi₂(111)", "rev-vdW-DF2": -1.22, "r²SCAN+rVV10": -1.49, "optB88-vdW": -1.23, "RPBE": -0.52}, {"member": "CsCl-type RuSi(110)", "rev-vdW-DF2": -0.96, "r²SCAN+rVV10": -1.04, "optB88-vdW": -1.05, "RPBE": -0.35}, {"member": "Cu(111)", "rev-vdW-DF2": -0.29, "r²SCAN+rVV10": -0.6, "optB88-vdW": -0.3, "RPBE": 0.42}, {"member": "D0₂₃-ZrAl₃(110)", "rev-vdW-DF2": -1.85, "r²SCAN+rVV10": -1.95, "optB88-vdW": -1.93, "RPBE": -1.34}, {"member": "HfN(100)", "rev-vdW-DF2": -2.37, "r²SCAN+rVV10": -2.88, "optB88-vdW": -2.55, "RPBE": -1.87}, {"member": "HfSi(210)", "rev-vdW-DF2": -1.9, "r²SCAN+rVV10": -2.08, "optB88-vdW": -1.89, "RPBE": -1.2}, {"member": "Ir(100)", "rev-vdW-DF2": -1.48, "r²SCAN+rVV10": -1.83, "optB88-vdW": -1.37, "RPBE": -0.61}, {"member": "Ir(111)", "note": "In DFT 1 of its 3 starts didn't stay whole, and the lowest of those became HCO* + H*, so this minimum may be a high and short-lived one, whose energy is no guide to how strongly the face binds it.", "rev-vdW-DF2": -1.08, "r²SCAN+rVV10": -1.33, "optB88-vdW": -1.03, "RPBE": -0.27}, {"member": "Ir(211)", "rev-vdW-DF2": -1.8, "r²SCAN+rVV10": -2.05, "optB88-vdW": -1.75, "RPBE": -1.19}, {"member": "IrAl(110)", "rev-vdW-DF2": -1.36, "r²SCAN+rVV10": -1.59, "optB88-vdW": -1.34, "RPBE": -0.58}, {"member": "IrSi(011)", "rev-vdW-DF2": -1.84, "r²SCAN+rVV10": -2.17, "optB88-vdW": -1.78, "RPBE": -1.18}, {"member": "MnP-type RhSi(011)", "rev-vdW-DF2": -1.63, "r²SCAN+rVV10": -1.86, "optB88-vdW": -1.62, "RPBE": -0.96}, {"member": "Mo(110)", "rev-vdW-DF2": -2.39, "r²SCAN+rVV10": -2.68, "optB88-vdW": -2.33, "RPBE": -1.57}, {"member": "Mo(111)", "rev-vdW-DF2": -2.2, "r²SCAN+rVV10": -2.46, "optB88-vdW": -2.19, "RPBE": -1.49}, {"member": "Mo(321)", "rev-vdW-DF2": -2.52, "r²SCAN+rVV10": -2.84, "optB88-vdW": -2.46, "RPBE": -1.75}, {"member": "Mo₃Si(110)", "rev-vdW-DF2": -1.3, "r²SCAN+rVV10": -1.38, "optB88-vdW": -1.31, "RPBE": -0.66}, {"member": "Mo₅Si₃(110)", "rev-vdW-DF2": -1.92, "r²SCAN+rVV10": -2.13, "optB88-vdW": -1.93, "RPBE": -1.07}, {"member": "NbSi₂(10-12)", "note": "It moves an atom of the slab by 1.38 Å, so it doesn't simply lie on the face as that was cut.", "rev-vdW-DF2": -1.91, "r²SCAN+rVV10": -2.11, "optB88-vdW": -1.98, "RPBE": -1.1}, {"member": "Ni(111)", "rev-vdW-DF2": -1.02, "r²SCAN+rVV10": -1.3, "optB88-vdW": -1.02, "RPBE": -0.23}, {"member": "NiAl(100)", "rev-vdW-DF2": -2.72, "r²SCAN+rVV10": -2.97, "optB88-vdW": -2.82, "RPBE": -2.04}, {"member": "NiAl(110)", "rev-vdW-DF2": -1.22, "r²SCAN+rVV10": -1.4, "optB88-vdW": -1.26, "RPBE": -0.43}, {"member": "NiSi(010)", "rev-vdW-DF2": -2.37, "r²SCAN+rVV10": -2.76, "optB88-vdW": -2.38, "RPBE": -1.7}, {"member": "NiSi(111)", "rev-vdW-DF2": -2.24, "r²SCAN+rVV10": -2.52, "optB88-vdW": -2.26, "RPBE": -1.61}, {"member": "NiSi₂(111)", "rev-vdW-DF2": -1.47, "r²SCAN+rVV10": -1.62, "optB88-vdW": -1.53, "RPBE": -0.89}, {"member": "Ni₂Al₃(10-11)", "rev-vdW-DF2": -2.61, "r²SCAN+rVV10": -2.79, "optB88-vdW": -2.69, "RPBE": -2.02}, {"member": "Pt(111)", "rev-vdW-DF2": -0.72, "r²SCAN+rVV10": -1.04, "optB88-vdW": -0.66, "RPBE": 0.12}, {"member": "PtSi(011)", "rev-vdW-DF2": -2.01, "r²SCAN+rVV10": -2.35, "optB88-vdW": -2.01, "RPBE": -1.51}, {"member": "Rh(100)", "rev-vdW-DF2": -1.52, "r²SCAN+rVV10": -1.85, "optB88-vdW": -1.44, "RPBE": -0.63}, {"member": "Rh(111)", "rev-vdW-DF2": -1.13, "r²SCAN+rVV10": -1.4, "optB88-vdW": -1.11, "RPBE": -0.34}, {"member": "Rh(211)", "rev-vdW-DF2": -1.44, "r²SCAN+rVV10": -1.66, "optB88-vdW": -1.42, "RPBE": -0.83}, {"member": "RhAl(110)", "rev-vdW-DF2": -1.23, "r²SCAN+rVV10": -1.41, "optB88-vdW": -1.24, "RPBE": -0.47}, {"member": "Ru(0001)", "rev-vdW-DF2": -1.39, "r²SCAN+rVV10": -1.61, "optB88-vdW": -1.36, "RPBE": -0.59}, {"member": "Ru(10-11)", "rev-vdW-DF2": -1.95, "r²SCAN+rVV10": -2.24, "optB88-vdW": -1.85, "RPBE": -1.05}, {"member": "Ru(10-15)", "rev-vdW-DF2": -1.82, "r²SCAN+rVV10": -2.06, "optB88-vdW": -1.79, "RPBE": -1.2}, {"member": "RuAl(100)", "rev-vdW-DF2": -1.89, "r²SCAN+rVV10": -1.84, "optB88-vdW": -2.01, "RPBE": -1.42}, {"member": "RuAl(110)", "rev-vdW-DF2": -1.72, "r²SCAN+rVV10": -1.99, "optB88-vdW": -1.63, "RPBE": -0.9}, {"member": "ScSi(010)", "rev-vdW-DF2": -2.14, "r²SCAN+rVV10": -2.3, "optB88-vdW": -2.22, "RPBE": -1.61}, {"member": "TaSi₂(10-12)", "note": "It moves an atom of the slab by 1.34 Å, so it doesn't simply lie on the face as that was cut.", "rev-vdW-DF2": -1.97, "r²SCAN+rVV10": -2.19, "optB88-vdW": -2.04, "RPBE": -1.14}, {"member": "TiN(100)", "rev-vdW-DF2": -1.28, "r²SCAN+rVV10": -1.66, "optB88-vdW": -1.4, "RPBE": -0.69}, {"member": "Ti₅Si₃(0001)", "note": "It has no spin in r²SCAN+rVV10, which would make the slab a stronger magnet. Its energy includes rev-vdW-DF2's change with spin less the clean slab's, of -0.03 eV. It had the program's warning on its electronic state: unconfirmed state.", "rev-vdW-DF2": -3.16, "r²SCAN+rVV10": -3.4, "optB88-vdW": -3.16, "RPBE": -2.25}, {"member": "W(110)", "rev-vdW-DF2": -2.47, "r²SCAN+rVV10": -2.85, "optB88-vdW": -2.38, "RPBE": -1.67}, {"member": "ZrSi₂(021)", "rev-vdW-DF2": -1.9, "r²SCAN+rVV10": -2.05, "optB88-vdW": -1.92, "RPBE": -1.25}, {"member": "hexagonal MoSi₂(10-11)", "rev-vdW-DF2": -1.91, "r²SCAN+rVV10": -2.2, "optB88-vdW": -1.9, "RPBE": -1.35}, {"member": "tetragonal MoSi₂(110)", "rev-vdW-DF2": -1.94, "r²SCAN+rVV10": -2.19, "optB88-vdW": -1.9, "RPBE": -1.08}, {"member": "tetragonal MoSi₂(112)", "rev-vdW-DF2": -1.79, "r²SCAN+rVV10": -2.01, "optB88-vdW": -1.82, "RPBE": -1.19}, {"member": "tetragonal WSi₂(112)", "rev-vdW-DF2": -1.87, "r²SCAN+rVV10": -2.1, "optB88-vdW": -1.89, "RPBE": -1.27}, {"member": "β-Mo₂N(001)", "rev-vdW-DF2": -2.32, "r²SCAN+rVV10": -2.54, "optB88-vdW": -2.27, "RPBE": -1.36}, {"member": "γ-TiAl(110)", "rev-vdW-DF2": -2.15, "r²SCAN+rVV10": -2.27, "optB88-vdW": -2.25, "RPBE": -1.24}, {"member": "δ-Ni₂Si(100)", "rev-vdW-DF2": -1.08, "r²SCAN+rVV10": -1.3, "optB88-vdW": -1.09, "RPBE": -0.44}, {"member": "ε-TaN(10-11)", "rev-vdW-DF2": -3.2, "r²SCAN+rVV10": -3.55, "optB88-vdW": -3.21, "RPBE": -2.4}, {"member": "η₂-CuAl(001)", "rev-vdW-DF2": -2.18, "r²SCAN+rVV10": -2.23, "optB88-vdW": -2.32, "RPBE": -1.59}, {"member": "θ-CuAl₂(001)", "rev-vdW-DF2": -2.54, "r²SCAN+rVV10": -2.84, "optB88-vdW": -2.63, "RPBE": -1.89}, {"member": "θ-CuAl₂(101)", "rev-vdW-DF2": -1.6, "r²SCAN+rVV10": -1.81, "optB88-vdW": -1.69, "RPBE": -0.92}], "agreement": {"margin": 0.05, "all methods but RPBE": {"on_each_member's_sign": {"agree": 63, "disagree": 0}, "on_each_pair's_order": {"agree": 1685, "disagree": 63, "too_close_to_tell": 205}}, "all methods": {"on_each_member's_sign": {"agree": 61, "disagree": 2}, "on_each_pair's_order": {"agree": 1622, "disagree": 142, "too_close_to_tell": 189}}, "r²SCAN+rVV10 against rev-vdW-DF2": {"on_each_member's_sign": {"agree": 63, "disagree": 0}, "on_each_pair's_order": {"agree": 1737, "disagree": 21, "too_close_to_tell": 195}, "mean_difference": -0.235, "mean_absolute_difference_as_percent_of_the_mean_size": 13.2, "mean_absolute_difference_in_changes_between_members_as_percent_of_their_mean_size": 16.4}, "optB88-vdW against rev-vdW-DF2": {"on_each_member's_sign": {"agree": 63, "disagree": 0}, "on_each_pair's_order": {"agree": 1769, "disagree": 10, "too_close_to_tell": 174}, "mean_difference": -0.0119, "mean_absolute_difference_as_percent_of_the_mean_size": 2.9, "mean_absolute_difference_in_changes_between_members_as_percent_of_their_mean_size": 12.1}, "RPBE against rev-vdW-DF2": {"on_each_member's_sign": {"agree": 61, "disagree": 2}, "on_each_pair's_order": {"agree": 1703, "disagree": 66, "too_close_to_tell": 184}, "mean_difference": 0.715, "mean_absolute_difference_as_percent_of_the_mean_size": 39.7, "mean_absolute_difference_in_changes_between_members_as_percent_of_their_mean_size": 22.1}}}]}